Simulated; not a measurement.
{"subject": "A step of wet etching: the Si–Ge bond of Si(OH)–Ge at a corner of a ten-atom cage cut from silicon and capped with H, as on a (111) face, with Si elsewhere, attacked in water by OH⁻, with 3 further water molecules", "context": "The cluster is a free molecule that stands for one site of SiGe, with no lattice to hold it. The etchant is met in TMAH, KOH and ammonia baths. Clusters and etchants are crossed systematically, so this needn't be a workable etch, and one step's rate isn't a film's etch rate.", "cluster_smiles": "O[Si:1]12[SiH2][SiH]3[SiH2][SiH]([SiH2][SiH]([SiH2]3)[GeH2:2]1)[SiH2]2", "etchant_smiles": "[OH-:3]", "numbered_atoms": "1 is the centre, 2 leaves it, and 3 or an atom like it attacks. Protons on N, O, S and halogens are free to move, so the names are of the starting forms.", "total_charge": -1, "method": {"search": "A learned potential (OrbMol-v2), with a correction for the solvent that we fitted to DFT, searched at random for the complexes, intermediates and saddles, with protons passing directly or by way of the other molecules. It kept only paths on which the named etchant breaks the named bond, though a water may bind the centre too, and which leave the cluster's other bonds whole. So an attack by another of the molecules, on another bond or on a capping group may be faster. Most of that search ran on a quicker network that we taught to copy the potential, which then refined the lowest. All structures are closed shells, so no path by way of radicals, or of the solid's own electrons and holes, was searched.", "structures_and_vibrations": "B3LYP-D4 in PySCF, in a C-PCM continuum of water with SMD's radii (but at least 2 Å for metals), then converged the lowest candidates, followed each saddle downhill to both its ends by relaxations in short steps, and gave the vibrations, by differences of its forces. Its basis is def2-SVP on H to F, and def2-TZVP on heavier atoms without the main groups' f functions, with diffuse functions on N, chalcogens and halogens. Every structure, vibration and energy here is from DFT or beyond. ", "energies": "Final energies are single points by PySCF, in the def2-TZVPD basis with density fitting, in SMD's continuum of water at 25 °C, with SMD18's radii for Br and I and at least 2 Å for each metal. Elements past Kr have def2's scalar-relativistic core potentials, and there is no other relativity, no spin–orbit coupling and no counterpoise correction. The second continuum is C-PCM, with 1.2 times the van der Waals radii (1.32 Å for H, and at least 2.4 Å for metals) and no surface tensions. The values in a vacuum are on the same structures. There most ions with two or more negative charges don't bind their last electrons, which only the basis holds in.", "charges_and_bond_orders": "Charges, Wiberg's bond orders (both in intrinsic atomic orbitals) and frontier levels are ωB97M-V's in SMD. Atoms are numbered by their lines in that point's own structure, and angles are in degrees.", "free_energies": "A free energy adds to each method's energy the zero-point and thermal terms of a rigid rotor and harmonic oscillator, with Grimme's free-rotor entropy for soft modes, at 1 mol/L. Each state is the lowest arrangement that was found for it, with no symmetry number or entropy of conformers, so values are for one bond. Changes of conformer and of hydrogen bonds, the moves of protons away from an intermediate's centre or within the reactants' and products' complexes, and a metal's uptake of water are all taken to be fast.", "barriers_and_rates": "The barrier is the largest rise in free energy along the path, from the separate reactants, their complex, or any intermediate that is reached before that rise's top. B3LYP-D4, with estimated thermal terms, judges which minima off the path are so reached. But where such a minimum seemed deep enough to raise the barrier, and its way in lay within about 30 kJ/mol of that top, ωB97M-V at 25 °C settles it for all methods. Every method's barrier is along the path that is lowest by ωB97M-V, which needn't be its own lowest. Rates are Eyring's, with no tunnelling or recrossing. The continuum is that of pure water at 25 °C at every temperature, which is a rough stand-in for a hot or concentrated bath, and its own entropy is counted in the energy. Bringing molecules together costs a gas's entropy here, so a barrier from the separate reactants probably grows too fast with temperature, by roughly 15 kJ/mol in 100 K, and these rates give no reliable activation energy."}, "known_errors": "These calculations missed their check against measurements, in every method. On 31 measured rates of molecules in water, ωB97M-V's barriers are 13 kJ/mol (17%) off on average, which is over a hundredfold in rate. It orders 49 of 53 clearly different pairs of molecules' rates rightly, but its differences are about as far off as the measured ones are large. Against 19 etch rates of Si, Ge and their compounds, each taken as one site's barrier, it's 27 kJ/mol (30%) off, and orders only 16 of 21 clear pairs rightly, so it doesn't predict selectivities. Its 22 activation energies are 30 kJ/mol (51%) too low on average. No molecule tested an oxidation, fluoride's attack on Si, or any bond of Si or Ge but Si–O, and nothing tested HfO₂, ZrO₂, a low-k film or any III–V compound but AlN. For bonds of Ge, ωB97M-V rightly makes SiGe slower than Si in TMAH, but with a barrier 40 kJ/mol (46%) too high. That of Ge in H₂O₂ is 57 (83%) too high, which wrongly makes it slower than Si there, though it really etches far faster. Water's own path also runs in such a bath, so a barrier above water's doesn't mean that this etchant slows the step. In our own tests, three new searches in place of the one, with an earlier and less thorough way of following them up, moved 102 barriers by 4 kJ/mol (6%) on average, 13 of them by over 10, and by at most 26. Converging and vibrating the structures again in a triple-zeta basis on every atom moved 21 smaller cases' barriers by 1.2 kJ/mol (1.4%) on average, and by at most 4. The forces leave out the grid's response. Adding it, on a finer grid, moved 34 structures' free energies by 0.3 kJ/mol on average (0.4% of a typical barrier), and by at most 3.", "separate_reactants": {"about": "The zero of every level is the cluster alone at 1 mol/L, and the etchant together with its waters at 1 mol/L, each in the continuum.", "cluster": {"centre": "Si2", "centre's_charge": 0.59, "centre's_neighbours": [{"atoms": "Si2–Ge10", "group": "GeH₂(Si), which leaves", "length_ang": 2.394, "bond_order": 0.96, "charge": 0.07}, {"atoms": "Si2–O1", "group": "OH", "length_ang": 1.681, "bond_order": 0.74, "charge": -0.89, "hydrogen_bonds_accepted": 0, "angle_from_the_leaving_atom": 107}, {"atoms": "Si2–Si3", "group": "SiH₂(Si)", "length_ang": 2.353, "bond_order": 0.95, "charge": 0.19, "angle_from_the_leaving_atom": 109}, {"atoms": "Si2–Si11", "group": "SiH₂(Si)", "length_ang": 2.353, "bond_order": 0.95, "charge": 0.19, "angle_from_the_leaving_atom": 109}], "highest_filled_eV": -9.025, "lowest_empty_eV": 0.227}, "etchant_with_its_waters": {"molecules": "OH⁻ + 3 H₂O", "highest_filled_eV": -9.85}}, "mechanism": "direct: no adduct of the new group was found to lie on the path", "lowest_path_found": [{"point": "the reactants' complex", "molecules": "GeSi₉H₁₅O⁻ + 4 H₂O", "free_energy_at_25_C_kJ_per_mol": {"ωB97M-V": -18.1, "PBE0-D3(BJ)": -20.3, "r²SCAN-D4": -23.7, "LC-ωPBE-D3(BJ)": -13.7, "ωB97M-V in C-PCM": -20.1}, "energy_without_thermal_terms_by_ωB97M-V_kJ_per_mol": -84.4, "centre": "Si2", "centre's_charge": 0.64, "centre's_neighbours": [{"atoms": "Si2–Ge10", "group": "GeH₂(Si), which leaves", "length_ang": 2.412, "bond_order": 0.9, "charge": 0.01}, {"atoms": "Si2–O1", "group": "O", "length_ang": 1.621, "bond_order": 0.9, "charge": -1.01, "hydrogen_bonds_accepted": 3, "angle_from_the_leaving_atom": 112}, {"atoms": "Si2–Si3", "group": "SiH₂(Si)", "length_ang": 2.361, "bond_order": 0.93, "charge": 0.16, "angle_from_the_leaving_atom": 106}, {"atoms": "Si2–Si11", "group": "SiH₂(Si)", "length_ang": 2.361, "bond_order": 0.93, "charge": 0.16, "angle_from_the_leaving_atom": 106}], "imaginary_modes_counted_as_real_per_cm": ["43i"]}, {"point": "saddle 1", "what": "Between the two ends of its descents, Si2–O15 forms, Si2–Ge10 breaks and H16 moves from O15 to O1.", "unstable_mode_per_cm": "159i", "that_mode_mostly_changes": ["Si2–O15", "O15–H16"], "free_energy_at_25_C_kJ_per_mol": {"ωB97M-V": 41.4, "PBE0-D3(BJ)": 48.0, "r²SCAN-D4": 40.3, "LC-ωPBE-D3(BJ)": 51.5, "ωB97M-V in C-PCM": 35.3}, "energy_without_thermal_terms_by_ωB97M-V_kJ_per_mol": -32.4, "centre": "Si2", "centre's_charge": 0.67, "centre's_neighbours": [{"atoms": "Si2–Ge10", "group": "GeH₂(Si), which leaves", "length_ang": 2.446, "bond_order": 0.86, "charge": -0.01}, {"atoms": "Si2–O1", "group": "OH", "length_ang": 1.684, "bond_order": 0.73, "charge": -0.91, "hydrogen_bonds_accepted": 0, "angle_from_the_leaving_atom": 97}, {"atoms": "Si2–Si3", "group": "SiH₂(Si)", "length_ang": 2.347, "bond_order": 0.94, "charge": 0.19, "angle_from_the_leaving_atom": 100}, {"atoms": "Si2–Si11", "group": "SiH₂(Si)", "length_ang": 2.348, "bond_order": 0.94, "charge": 0.19, "angle_from_the_leaving_atom": 100}, {"atoms": "Si2–O15", "group": "OH", "length_ang": 2.479, "bond_order": 0.15, "charge": -0.91, "hydrogen_bonds_accepted": 2, "angle_from_the_leaving_atom": 172}], "other_changing_bonds": [{"atoms": "O15–H16", "length_ang": 1.983, "bond_order": 0.05}]}, {"point": "intermediate 1", "what": "an intermediate with the bond broken and a new group on the centre", "molecules": "GeSi₉H₁₇O₂⁻ + 3 H₂O", "free_energy_at_25_C_kJ_per_mol": {"ωB97M-V": -21.5, "PBE0-D3(BJ)": -8.0, "r²SCAN-D4": -11.0, "LC-ωPBE-D3(BJ)": 7.0, "ωB97M-V in C-PCM": -28.4}, "energy_without_thermal_terms_by_ωB97M-V_kJ_per_mol": -89.8, "centre": "Si2", "centre's_charge": 1.05, "centre's_neighbours": [{"atoms": "Si2–Ge10", "group": "GeH₂(Si), which leaves", "length_ang": 3.448, "bond_order": 0.12, "charge": -0.4}, {"atoms": "Si2–O1", "group": "OH", "length_ang": 1.69, "bond_order": 0.68, "charge": -0.87, "hydrogen_bonds_accepted": 1, "angle_from_the_leaving_atom": 78}, {"atoms": "Si2–Si3", "group": "SiH₂(Si)", "length_ang": 2.357, "bond_order": 0.91, "charge": 0.14, "angle_from_the_leaving_atom": 75}, {"atoms": "Si2–Si11", "group": "SiH₂(Si)", "length_ang": 2.352, "bond_order": 0.94, "charge": 0.17, "angle_from_the_leaving_atom": 75}, {"atoms": "Si2–O12", "group": "OH", "length_ang": 1.675, "bond_order": 0.72, "charge": -0.89, "hydrogen_bonds_accepted": 1, "angle_from_the_leaving_atom": 178}]}, {"point": "saddle 2", "what": "Between the two ends of its descents, H16 moves from O1 to Ge10.", "unstable_mode_per_cm": "1465i", "that_mode_mostly_changes": ["O1–H16", "Ge10–H16"], "free_energy_at_25_C_kJ_per_mol": {"ωB97M-V": 4.0, "PBE0-D3(BJ)": 8.9, "r²SCAN-D4": -8.1, "LC-ωPBE-D3(BJ)": 24.3, "ωB97M-V in C-PCM": -6.2}, "energy_without_thermal_terms_by_ωB97M-V_kJ_per_mol": -47.8, "centre": "Si2", "centre's_charge": 1.1, "centre's_neighbours": [{"atoms": "Si2–Ge10", "group": "GeH₃(Si), which leaves", "length_ang": 4.143, "bond_order": 0, "charge": -0.16}, {"atoms": "Si2–O1", "group": "O", "length_ang": 1.637, "bond_order": 0.8, "charge": -0.95, "hydrogen_bonds_accepted": 3, "angle_from_the_leaving_atom": 40}, {"atoms": "Si2–Si3", "group": "SiH₂(Si)", "length_ang": 2.378, "bond_order": 0.89, "charge": 0.11, "angle_from_the_leaving_atom": 82}, {"atoms": "Si2–Si11", "group": "SiH₂(Si)", "length_ang": 2.363, "bond_order": 0.91, "charge": 0.15, "angle_from_the_leaving_atom": 97}, {"atoms": "Si2–O12", "group": "OH", "length_ang": 1.665, "bond_order": 0.77, "charge": -0.93, "hydrogen_bonds_accepted": 0, "angle_from_the_leaving_atom": 150}], "other_changing_bonds": [{"atoms": "O1–H16", "length_ang": 1.284, "bond_order": 0.34}, {"atoms": "Ge10–H16", "length_ang": 1.804, "bond_order": 0.58}], "other_imaginary_modes_counted_as_real_per_cm": ["14i"]}, {"point": "the products' complex", "molecules": "GeSi₉H₁₇O₂⁻ + 3 H₂O", "free_energy_at_25_C_kJ_per_mol": {"ωB97M-V": -67.8, "PBE0-D3(BJ)": -47.9, "r²SCAN-D4": -63.5, "LC-ωPBE-D3(BJ)": -52.6, "ωB97M-V in C-PCM": -66.4}, "energy_without_thermal_terms_by_ωB97M-V_kJ_per_mol": -129.5, "centre": "Si2", "centre's_charge": 1.13, "centre's_neighbours": [{"atoms": "Si2–Ge10", "group": "GeH₃(Si), which leaves", "length_ang": 4.726, "bond_order": 0, "charge": 0.24}, {"atoms": "Si2–O1", "group": "O", "length_ang": 1.603, "bond_order": 0.95, "charge": -1.07, "hydrogen_bonds_accepted": 2}, {"atoms": "Si2–Si3", "group": "SiH₂(Si)", "length_ang": 2.368, "bond_order": 0.89, "charge": 0.14}, {"atoms": "Si2–Si11", "group": "SiH₂(Si)", "length_ang": 2.377, "bond_order": 0.86, "charge": 0.08}, {"atoms": "Si2–O12", "group": "OH", "length_ang": 1.679, "bond_order": 0.71, "charge": -0.94, "hydrogen_bonds_accepted": 0}], "imaginary_modes_counted_as_real_per_cm": ["26i"]}], "barrier": {"at_25_C_kJ_per_mol": {"ωB97M-V": 59.5, "PBE0-D3(BJ)": 68.3, "r²SCAN-D4": 64.0, "LC-ωPBE-D3(BJ)": 65.2, "ωB97M-V in C-PCM": 55.4}, "range_over_the_methods_kJ_per_mol": 12.9, "that_range_as_percent_of_ωB97M-V's_barrier": 22, "by_ωB97M-V_it_runs": "from the reactants' complex to saddle 1", "its_parts_by_ωB97M-V_kJ_per_mol": {"energy_in_a_vacuum": 23.3, "the_continuum": 28.6, "zero_point_energy": -0.7, "thermal_enthalpy": -4.6, "minus_T_times_entropy": 12.9}, "the_same_rise_by_the_structures'_B3LYP-D4_kJ_per_mol": 74.4}, "rates": [{"celsius": 25, "barrier_by_ωB97M-V_kJ_per_mol": 59.5, "log10_of_the_rate_per_second_with_1_mol_per_L_of_etchant": {"ωB97M-V": 2.4, "PBE0-D3(BJ)": 0.8, "r²SCAN-D4": 1.6, "LC-ωPBE-D3(BJ)": 1.4, "ωB97M-V in C-PCM": 3.1}, "log10_of_the_dilute_rate_constant_from_the_separate_reactants_by_ωB97M-V_L_per_mol_s": 5.5}, {"celsius": 80, "barrier_by_ωB97M-V_kJ_per_mol": 61.3, "log10_of_the_rate_per_second_with_1_mol_per_L_of_etchant": {"ωB97M-V": 3.8, "PBE0-D3(BJ)": 2.5, "r²SCAN-D4": 3.1, "LC-ωPBE-D3(BJ)": 3.0, "ωB97M-V in C-PCM": 4.4}}], "another_path": {"mechanism": "associative: the centre takes a new group, and the bond breaks afterwards", "points": ["the reactants' complex", {"point": "saddle 3", "what": "Between the two ends of its descents, Si2–O15 forms and H16 moves from O15 to O1.", "unstable_mode_per_cm": "160i", "that_mode_mostly_changes": ["Si2–O15", "O15–H16"], "free_energy_at_25_C_kJ_per_mol": {"ωB97M-V": 41.4, "PBE0-D3(BJ)": 48.4, "r²SCAN-D4": 40.5, "LC-ωPBE-D3(BJ)": 52.1, "ωB97M-V in C-PCM": 34.9}, "energy_without_thermal_terms_by_ωB97M-V_kJ_per_mol": -31.6, "centre": "Si2", "centre's_charge": 0.67, "centre's_neighbours": [{"atoms": "Si2–Ge10", "group": "GeH₂(Si), which leaves", "length_ang": 2.447, "bond_order": 0.86, "charge": -0.01}, {"atoms": "Si2–O1", "group": "OH", "length_ang": 1.684, "bond_order": 0.73, "charge": -0.91, "hydrogen_bonds_accepted": 0, "angle_from_the_leaving_atom": 96}, {"atoms": "Si2–Si3", "group": "SiH₂(Si)", "length_ang": 2.347, "bond_order": 0.94, "charge": 0.19, "angle_from_the_leaving_atom": 100}, {"atoms": "Si2–Si11", "group": "SiH₂(Si)", "length_ang": 2.348, "bond_order": 0.94, "charge": 0.19, "angle_from_the_leaving_atom": 100}, {"atoms": "Si2–O15", "group": "OH", "length_ang": 2.474, "bond_order": 0.15, "charge": -0.91, "hydrogen_bonds_accepted": 2, "angle_from_the_leaving_atom": 172}], "other_changing_bonds": [{"atoms": "O15–H16", "length_ang": 1.982, "bond_order": 0.05}]}, {"point": "intermediate 2", "what": "an adduct", "molecules": "GeSi₉H₁₇O₂⁻ + 3 H₂O", "free_energy_at_25_C_kJ_per_mol": {"ωB97M-V": -1.0, "PBE0-D3(BJ)": 11.2, "r²SCAN-D4": 5.1, "LC-ωPBE-D3(BJ)": 24.8, "ωB97M-V in C-PCM": -9.4}, "energy_without_thermal_terms_by_ωB97M-V_kJ_per_mol": -74.7, "centre": "Si2", "centre's_charge": 0.96, "centre's_neighbours": [{"atoms": "Si2–Ge10", "group": "GeH₂(Si), which leaves", "length_ang": 2.977, "bond_order": 0.33, "charge": -0.29}, {"atoms": "Si2–O1", "group": "OH", "length_ang": 1.685, "bond_order": 0.71, "charge": -0.89, "hydrogen_bonds_accepted": 1, "angle_from_the_leaving_atom": 81}, {"atoms": "Si2–Si3", "group": "SiH₂(Si)", "length_ang": 2.346, "bond_order": 0.93, "charge": 0.17, "angle_from_the_leaving_atom": 80}, {"atoms": "Si2–Si11", "group": "SiH₂(Si)", "length_ang": 2.343, "bond_order": 0.93, "charge": 0.17, "angle_from_the_leaving_atom": 80}, {"atoms": "Si2–O15", "group": "OH", "length_ang": 1.755, "bond_order": 0.56, "charge": -0.87, "hydrogen_bonds_accepted": 2, "angle_from_the_leaving_atom": 176}]}, {"point": "saddle 4", "what": "Between the two ends of its descents, Si2–Ge10 breaks.", "unstable_mode_per_cm": "42i", "that_mode_mostly_changes": ["Si2–Ge10"], "free_energy_at_25_C_kJ_per_mol": {"ωB97M-V": -6.2, "PBE0-D3(BJ)": 9.5, "r²SCAN-D4": 5.9, "LC-ωPBE-D3(BJ)": 22.1, "ωB97M-V in C-PCM": -11.7}, "energy_without_thermal_terms_by_ωB97M-V_kJ_per_mol": -75.5, "note": "By ωB97M-V, with the thermal terms, it lies under a neighbouring minimum, and so is no barrier from that side.", "centre": "Si2", "centre's_charge": 1.01, "centre's_neighbours": [{"atoms": "Si2–Ge10", "group": "GeH₂(Si), which leaves", "length_ang": 3.239, "bond_order": 0.18, "charge": -0.35}, {"atoms": "Si2–O1", "group": "OH", "length_ang": 1.679, "bond_order": 0.72, "charge": -0.9, "hydrogen_bonds_accepted": 0, "angle_from_the_leaving_atom": 82}, {"atoms": "Si2–Si3", "group": "SiH₂(Si)", "length_ang": 2.342, "bond_order": 0.94, "charge": 0.18, "angle_from_the_leaving_atom": 76}, {"atoms": "Si2–Si11", "group": "SiH₂(Si)", "length_ang": 2.346, "bond_order": 0.93, "charge": 0.17, "angle_from_the_leaving_atom": 76}, {"atoms": "Si2–O12", "group": "OH", "length_ang": 1.721, "bond_order": 0.64, "charge": -0.85, "hydrogen_bonds_accepted": 2, "angle_from_the_leaving_atom": 174}]}, "intermediate 1", "saddle 2", "the products' complex"], "barrier_at_25_C_kJ_per_mol": {"ωB97M-V": 59.6, "PBE0-D3(BJ)": 68.7, "r²SCAN-D4": 64.2, "LC-ωPBE-D3(BJ)": 65.8, "ωB97M-V in C-PCM": 54.9}}, "net_reaction": {"about": "That bond's reaction with the neutral reagent, between separate molecules in the continuum with no explicit water, each at 1 mol/L but for water, which is pure. Against eight measured equilibria, ωB97M-V's net reactions are 28 kJ/mol (109%) too favourable for the four in which HF replaces a borate's OH, and 6 (47%) off on average for the rest.", "smiles": "O + O[Si]12[SiH2][SiH]3[SiH2][SiH]([SiH2][SiH]([SiH2]3)[GeH2]1)[SiH2]2 >> O[Si]1(O)[SiH2][SiH]2[SiH2][SiH]([GeH3])[SiH2][SiH]([SiH2]2)[SiH2]1", "free_energy_at_25_C_kJ_per_mol": {"ωB97M-V": -40.7, "PBE0-D3(BJ)": -22.6, "r²SCAN-D4": -35.0, "LC-ωPBE-D3(BJ)": -30.0, "ωB97M-V in C-PCM": -42.6}, "energy_without_thermal_terms_by_ωB97M-V_kJ_per_mol": -63.5}, "starts_in_the_search": 9412, "series": ["M(OH)–M′ in a ten-atom cage, as on a (111) face, in which what changes is the elements", "Si(OH)–Ge at a corner of a ten-atom cage cut from silicon and capped with H, as on a (111) face, with Si elsewhere with each etchant"], "structures_ang": {"the separate cluster": ["O -2.945 -1.892 1.691", "Si -1.679 -1.040 0.986", "Si 0.013 -0.554 2.547", "Si 1.805 0.537 1.488", "Si 1.036 2.537 0.530", "Si -0.632 2.065 -1.052", "Si 0.269 0.694 -2.731", "Si 1.049 -1.311 -1.795", "Si 2.697 -0.834 -0.195", "Ge -0.775 -2.444 -0.728", "Si -2.419 0.970 0.010", "H -3.428 -1.461 2.414", "H -0.528 0.317 3.629", "H 0.493 -1.815 3.180", "H 2.862 0.840 2.497", "H 2.168 3.249 -0.127", "H 0.489 3.428 1.592", "H -1.123 3.337 -1.657", "H -0.771 0.402 -3.758", "H 1.389 1.408 -3.406", "H 1.617 -2.182 -2.864", "H 3.847 -0.141 -0.842", "H 3.204 -2.101 0.401", "H -1.867 -2.778 -1.770", "H -0.280 -3.775 -0.117", "H -3.495 0.682 -0.981", "H -2.996 1.862 1.056"], "the reactants' complex": ["O -0.193 1.508 1.935", "Si 0.046 0.643 0.585", "Si 2.284 0.739 -0.159", "Si 2.639 -0.533 -2.103", "Si 1.250 0.269 -3.816", "Si -0.994 0.099 -3.153", "Si -1.492 -2.160 -2.762", "Si -0.115 -2.994 -1.057", "Si 2.125 -2.790 -1.718", "Ge -0.463 -1.689 0.925", "Si -1.324 1.360 -1.199", "O -2.646 2.325 2.486", "O 1.525 3.427 2.579", "O 0.064 0.159 4.213", "O -2.696 0.508 4.631", "H -1.738 0.291 4.582", "H 3.206 0.249 0.908", "H 2.679 2.149 -0.450", "H 4.065 -0.420 -2.533", "H 1.474 -0.516 -5.063", "H 1.584 1.691 -4.114", "H -1.872 0.614 -4.246", "H -2.924 -2.302 -2.372", "H -1.291 -2.940 -4.017", "H -0.437 -4.431 -0.812", "H 2.372 -3.577 -2.960", "H 3.018 -3.338 -0.657", "H -1.936 -1.867 1.376", "H 0.409 -2.282 2.064", "H -1.059 2.795 -1.516", "H -2.762 1.270 -0.808", "H -3.204 2.066 1.738", "H 0.875 2.715 2.310", "H 1.759 3.870 1.750", "H 0.007 0.662 3.346", "H 0.292 -0.747 3.954", "H -1.718 2.027 2.236", "H -2.809 1.150 3.895"], "saddle 1": ["O 1.126 2.230 2.088", "Si 0.390 0.978 1.236", "Si -0.299 1.458 -0.955", "Si -1.716 -0.216 -1.808", "Si -0.853 -2.378 -1.517", "Si -0.482 -2.784 0.764", "Si -2.551 -2.651 1.861", "Si -3.403 -0.483 1.604", "Si -3.772 -0.119 -0.681", "Ge -1.765 1.087 2.389", "Si 1.009 -1.235 1.721", "O 3.430 3.213 -1.070", "O 3.657 1.520 -3.308", "O 2.640 -0.546 -1.718", "O 2.663 1.124 0.258", "H 2.012 2.334 1.688", "H -1.115 2.709 -0.900", "H 0.798 1.711 -1.923", "H -1.943 0.031 -3.264", "H -1.859 -3.361 -2.016", "H 0.391 -2.578 -2.308", "H 0.076 -4.160 0.932", "H -2.372 -2.964 3.308", "H -3.491 -3.661 1.298", "H -4.689 -0.352 2.351", "H -4.706 -1.140 -1.235", "H -4.397 1.218 -0.893", "H -1.613 0.841 3.917", "H -2.410 2.497 2.272", "H 0.925 -1.426 3.201", "H 2.395 -1.602 1.325", "H 3.127 2.416 -0.506", "H 3.598 2.201 -2.601", "H 3.328 0.710 -2.855", "H 3.238 -1.271 -1.488", "H 2.648 0.079 -0.908", "H 3.330 0.781 0.871", "H 2.655 3.791 -1.129"], "intermediate 1": ["O 2.694 -0.188 1.229", "Si 1.556 0.143 0.026", "Si -0.110 1.585 0.862", "Si -2.278 1.255 0.008", "Si -2.133 0.301 -2.127", "Si -1.245 -1.861 -1.961", "Si -2.609 -3.139 -0.541", "Si -2.581 -2.206 1.606", "Si -3.612 -0.117 1.368", "Ge -0.261 -1.800 2.219", "Si 0.986 -1.772 -1.215", "O 2.453 1.039 -1.069", "O 1.669 1.317 -3.707", "O 3.389 3.379 -0.085", "O 3.952 2.061 2.249", "H 2.324 -0.729 1.948", "H 0.274 2.976 0.455", "H -0.138 1.597 2.351", "H -2.918 2.600 -0.119", "H -3.486 0.240 -2.752", "H -1.284 1.148 -3.016", "H -1.231 -2.474 -3.325", "H -3.974 -3.212 -1.146", "H -2.081 -4.536 -0.527", "H -3.483 -3.048 2.463", "H -3.770 0.557 2.691", "H -4.977 -0.182 0.765", "H 0.102 -3.324 2.531", "H -0.563 -1.390 3.734", "H 1.331 -3.018 -0.480", "H 1.839 -1.775 -2.445", "H 3.631 3.016 0.804", "H 0.701 1.345 -3.669", "H 1.945 1.216 -2.766", "H 2.781 1.929 -0.765", "H 2.645 3.977 0.082", "H 4.897 1.885 2.374", "H 3.567 1.204 1.951"], "saddle 2": ["O 1.973 -0.165 0.384", "Si 1.325 0.525 -0.951", "Si -0.196 2.225 -0.281", "Si -2.492 1.715 -0.279", "Si -3.039 0.400 -2.141", "Si -1.852 -1.619 -2.020", "Si -2.360 -2.748 -0.022", "Si -2.189 -1.489 1.954", "Si -3.251 0.575 1.626", "Ge 0.107 -1.170 2.628", "Si 0.415 -1.126 -2.377", "O 2.507 1.255 -1.870", "O 3.770 3.167 -0.384", "O 3.454 -2.422 0.097", "O 3.698 1.421 1.721", "H 1.194 -0.549 1.329", "H -0.044 3.383 -1.215", "H 0.187 2.727 1.072", "H -3.241 3.006 -0.367", "H -4.507 0.140 -2.157", "H -2.699 1.108 -3.408", "H -2.293 -2.502 -3.143", "H -3.758 -3.249 -0.182", "H -1.491 -3.959 0.068", "H -3.021 -2.226 2.959", "H -3.053 1.441 2.825", "H -4.725 0.399 1.467", "H 0.440 -2.590 3.222", "H -0.085 -0.340 3.951", "H 1.225 -2.374 -2.256", "H 0.522 -0.677 -3.797", "H 3.086 0.783 1.262", "H 3.180 3.908 -0.179", "H 2.985 1.999 -1.421", "H 2.914 -1.595 0.188", "H 2.982 -2.940 -0.573", "H 3.800 2.623 0.444", "H 4.533 0.940 1.826"], "the products' complex": ["O 0.775 1.717 -2.470", "Si 0.469 0.311 -1.764", "Si 2.316 -0.545 -0.554", "Si 1.777 -2.361 0.852", "Si -0.392 -3.149 0.425", "Si -1.956 -1.449 0.840", "Si -1.818 -0.872 3.110", "Si 0.330 -0.125 3.689", "Si 1.919 -1.752 3.114", "Ge 0.831 1.969 2.647", "Si -1.563 0.424 -0.537", "O 0.207 -0.950 -2.841", "O -1.799 -0.242 -4.601", "O -0.945 2.337 -4.348", "O 0.602 3.961 -1.064", "H 0.670 3.098 -1.572", "H 3.324 -1.043 -1.539", "H 3.008 0.494 0.260", "H 2.746 -3.475 0.626", "H -0.499 -3.622 -0.984", "H -0.676 -4.318 1.306", "H -3.326 -1.992 0.597", "H -2.148 -2.058 3.953", "H -2.816 0.189 3.426", "H 0.381 0.096 5.165", "H 3.287 -1.244 3.415", "H 1.694 -2.955 3.967", "H -0.236 3.026 3.005", "H 2.206 2.489 3.117", "H -1.711 1.652 0.296", "H -2.685 0.463 -1.525", "H 0.626 3.693 -0.134", "H -0.536 -0.802 -3.477", "H -2.670 -0.302 -4.180", "H -0.251 2.139 -3.637", "H -0.444 2.640 -5.120", "H -1.570 0.724 -4.580", "H 0.872 1.834 1.116"], "saddle 3": ["O 1.096 2.259 2.059", "Si 0.358 1.000 1.219", "Si -0.342 1.462 -0.973", "Si -1.757 -0.224 -1.806", "Si -0.897 -2.385 -1.496", "Si -0.516 -2.768 0.787", "Si -2.582 -2.623 1.891", "Si -3.435 -0.459 1.614", "Si -3.810 -0.117 -0.674", "Ge -1.793 1.118 2.380", "Si 0.979 -1.209 1.722", "O 3.371 3.201 -1.153", "O 3.548 1.487 -3.376", "O 2.576 -0.555 -1.730", "O 2.621 1.140 0.229", "H 1.979 2.361 1.651", "H -1.165 2.708 -0.923", "H 0.749 1.713 -1.947", "H -1.989 0.008 -3.263", "H -1.907 -3.370 -1.980", "H 0.343 -2.597 -2.291", "H 0.042 -4.141 0.968", "H -2.398 -2.922 3.340", "H -3.524 -3.640 1.341", "H -4.719 -0.320 2.363", "H -4.745 -1.146 -1.214", "H -4.438 1.217 -0.897", "H -1.636 0.884 3.909", "H -2.439 2.527 2.254", "H 0.903 -1.386 3.204", "H 2.363 -1.579 1.323", "H 4.228 3.501 -0.819", "H 3.537 2.173 -2.671", "H 3.238 0.683 -2.898", "H 3.166 -1.284 -1.491", "H 2.595 0.082 -0.929", "H 3.290 0.792 0.835", "H 3.111 2.411 -0.560"], "intermediate 2": ["O -1.839 -0.484 1.876", "Si -0.349 -0.515 1.090", "Si 1.158 1.177 1.699", "Si 2.514 2.010 -0.033", "Si 2.995 0.270 -1.526", "Si 1.031 -0.384 -2.623", "Si 0.097 1.469 -3.720", "Si -0.499 3.048 -2.098", "Si 1.530 3.794 -1.199", "Ge -1.583 1.793 -0.328", "Si -0.443 -1.384 -1.084", "O -1.230 -1.795 4.304", "O -1.153 -4.225 1.617", "O -3.456 -2.689 1.042", "O 0.272 -1.880 2.002", "H -1.810 -0.866 2.783", "H 0.428 2.303 2.349", "H 2.107 0.670 2.745", "H 3.794 2.468 0.590", "H 4.011 0.717 -2.523", "H 3.582 -0.888 -0.791", "H 1.382 -1.431 -3.632", "H 1.077 1.979 -4.724", "H -1.098 1.009 -4.488", "H -1.174 4.203 -2.776", "H 2.496 4.288 -2.225", "H 1.314 4.920 -0.242", "H -2.981 1.493 -1.017", "H -2.044 2.982 0.617", "H -0.096 -2.843 -1.081", "H -1.830 -1.312 -1.623", "H -0.519 -2.024 3.666", "H -0.584 -3.429 1.746", "H -0.815 -4.638 0.808", "H -3.045 -1.827 1.258", "H -2.723 -3.321 1.207", "H -1.740 -2.612 4.413", "H 1.223 -2.044 1.920"], "saddle 4": ["O -1.932 1.950 1.752", "Si -0.739 1.370 0.722", "Si -1.416 1.671 -1.499", "Si -0.645 0.039 -3.010", "Si 1.387 -0.834 -2.235", "Si 1.022 -2.031 -0.254", "Si -0.515 -3.751 -0.701", "Si -2.555 -2.786 -1.325", "Si -2.138 -1.736 -3.375", "Ge -2.938 -0.956 0.223", "Si 0.305 -0.594 1.467", "O 0.552 2.485 0.954", "O 3.280 1.842 0.422", "O 3.944 1.591 3.161", "O 1.455 2.682 3.579", "H -1.606 2.375 2.562", "H -0.835 2.969 -1.982", "H -2.891 1.840 -1.603", "H -0.388 0.745 -4.303", "H 1.956 -1.752 -3.265", "H 2.377 0.259 -2.027", "H 2.322 -2.626 0.183", "H 0.075 -4.653 -1.735", "H -0.669 -4.576 0.535", "H -3.538 -3.896 -1.563", "H -1.545 -2.625 -4.419", "H -3.396 -1.182 -3.960", "H -3.407 -1.800 1.489", "H -4.392 -0.539 -0.279", "H 1.538 -0.229 2.235", "H -0.554 -1.332 2.433", "H 0.413 3.387 0.620", "H 2.330 2.052 0.530", "H 3.594 1.716 1.344", "H 3.065 1.973 3.404", "H 3.893 0.662 3.431", "H 1.122 2.676 2.651", "H 1.467 3.616 3.836"]}, "run_times": ["search by a learned potential (OrbMol-v2) plus a model of solvation (38 atoms): 711 s on 32 vCPUs (AMD EPYC).", "convergence of saddles, with the descents to their ends, by B3LYP-D4 in C-PCM water, in PySCF, 4 runs (38 atoms): 1,774 to 3,313 s each on 32 vCPUs (AMD EPYC, Intel Xeon).", "relaxation of the lowest candidates by B3LYP-D4 in C-PCM water, in PySCF, 5 runs (38 atoms): 308 to 1,922 s each on 32 vCPUs (AMD EPYC, Intel Xeon).", "vibrations by B3LYP-D4 in C-PCM water, in PySCF, 18 runs (27 to 38 atoms): 943 to 3,060 s each on 32 vCPUs (AMD EPYC, Intel Xeon).", "def2-TZVPD single points in PySCF, in four functionals in SMD water, and in ωB97M-V also in C-PCM and a vacuum, 9 runs (38 atoms): 632 to 1,474 s each on 16 vCPUs (AMD EPYC).", "search by a learned potential (OrbMol-v2) plus a model of solvation, 3 runs (11 to 30 atoms): 45 to 453 s each on 16 vCPUs (AMD EPYC).", "relaxation of the lowest candidates by B3LYP-D4 in C-PCM water, in PySCF, 2 runs (27 to 30 atoms): 77 to 738 s each on 16 vCPUs (AMD EPYC).", "relaxation of the lowest candidates by B3LYP-D4 in C-PCM water, in PySCF, 2 runs (3 to 11 atoms): 17 to 108 s each on 4 vCPUs (AMD EPYC).", "vibrations by B3LYP-D4 in C-PCM water, in PySCF, 2 runs (3 to 11 atoms): 7 to 101 s each on 4 vCPUs (AMD EPYC).", "search by a learned potential (OrbMol-v2) plus a model of solvation (3 atoms): 10 s on 4 vCPUs (AMD EPYC).", "def2-TZVPD single points in PySCF, in four functionals in SMD water, and in ωB97M-V also in C-PCM and a vacuum, 2 runs (27 to 30 atoms): 686 to 724 s each on 8 vCPUs (AMD EPYC).", "def2-TZVPD single points in PySCF, in four functionals in SMD water, and in ωB97M-V also in C-PCM and a vacuum, 2 runs (3 to 11 atoms): 18 to 74 s each on 4 vCPUs (AMD EPYC)."]}